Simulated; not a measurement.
{"formula": "BaSn2O3", "space_group": "C2/c", "property": "phonon spectrum", "method": {"name": "harmonic phonons by finite displacements in r²SCAN", "program": "Our DFT code for the forces and phonopy 4.13 for the interpolation, with our own scripts for the force constants and sums", "known_error": "In our tests of r²SCAN, 11 of 136 crystals with a measured structure had an imaginary mode, and in 7 crystals whose lowest mode was at 20i to 73i cm⁻¹, VASP's lay within 9 cm⁻¹ of it."}, "notes": ["The force constants are from frozen waves at 6 distinct wavevectors, on a superlattice that is at least 11 Å across.", "The LO–TO splitting is from Born charges and ε∞ found by perturbation theory in our DFT code with r²SCAN.", "The optical frequencies at Γ are without the shift of the longitudinal modes.", "The zone's boundary is listed only where a wave doubles the cell.", "The dispersion's lines are in the reciprocal axes of the conventional cell, and run from Γ up to the wave that doubles the primitive cell. A point with * is interpolated, which is least sure for the lowest branches, and can make a real mode imaginary. At ζ = 0 the longitudinal modes have their shift for that direction.", "A negative frequency is an imaginary one.", "Wavevectors q are in the reciprocal axes of the conventional cell. After ≡ comes the shortest equivalent one.", "The values leave out spin–orbit coupling.", "The remaining notes are on the crystal's structure and ground state.", "The gap in r²SCAN is typically 20 to 30% too narrow, by our tests."], "caution": "Some of these results are doubtful; see the notes after them.", "structure": {"cell": {"a": 5.69, "b": 10.82, "c": 8.152, "beta": 90.81}, "sites": [["Ba", "4e", 0, 0.0125, 0.25], ["Sn", "8f", 0.0063, 0.3238, 0.5066], ["O", "4e", 0, 0.6285, 0.25], ["O", "8f", 0.1341, 0.1418, 0.5189]], "relaxed_in": "r²SCAN", "starting_structure": "a calculated one from the Open Quantum Materials Database"}, "values": {"has_imaginary_modes": true, "most_imaginary_frequency_cm-1": -14, "most_imaginary_at": "q = (1, 0, 0) ≡ (0, 1, 0)", "highest_frequency_cm-1": 673, "optical_frequencies_at_gamma_cm-1": [34, 48, 56, 57, 65, 76, 94, 96, 107, 124, 138, 143, 153, 154, 154, 211, 228, 228, 264, 264, 281, 300, 337, 404, 408, 410, 414, 415, 439, 500, 536, 596, 636], "highest_longitudinal_frequency_at_gamma_cm-1": 673, "frequencies_at_zone_boundary_cm-1": {"q = (1, 0, 0) ≡ (0, 1, 0)": [-14, 36, 47, 48, 49, 59, 69, 72, 77, 92, 98, 100, 108, 129, 149, 154, 156, 159, 215, 224, 246, 252, 261, 300, 302, 328, 410, 411, 414, 419, 447, 490, 505, 522, 602, 615], "q = (0, 0, 1/2)": [31, 31, 43, 43, 46, 46, 64, 64, 93, 93, 103, 103, 116, 116, 144, 144, 165, 165, 218, 218, 242, 242, 278, 278, 328, 328, 406, 406, 412, 412, 435, 435, 520, 520, 660, 660], "q = (1, 0, 1/2) ≡ (0, 1, 1/2)": [35, 35, 48, 48, 56, 56, 73, 73, 78, 78, 95, 95, 125, 125, 146, 146, 161, 161, 219, 219, 243, 243, 290, 290, 305, 305, 412, 412, 432, 432, 454, 454, 512, 512, 628, 628], "q = (1/2, 1/2, 1/2)": [35, 40, 47, 55, 68, 72, 73, 78, 84, 86, 88, 105, 115, 136, 145, 150, 155, 156, 212, 220, 234, 254, 269, 299, 304, 325, 396, 400, 406, 435, 464, 509, 512, 537, 623, 643], "q = (1/2, 1/2, 0)": [43, 45, 45, 53, 58, 62, 65, 79, 82, 87, 96, 98, 119, 131, 139, 144, 167, 174, 216, 221, 241, 244, 272, 274, 307, 340, 396, 399, 409, 430, 484, 486, 532, 538, 607, 623]}, "dispersion_cm-1": {"(ζ, 0, 0)": {"ζ = 0": [0, 0, 0, 46, 48, 56, 65, 73, 76, 94, 96, 113, 124, 138, 144, 153, 154, 154, 211, 228, 228, 264, 264, 281, 309, 337, 406, 408, 410, 414, 439, 500, 526, 536, 602, 636], "ζ = 1/2*": [42, 43, 49, 52, 56, 58, 66, 77, 80, 86, 96, 108, 116, 124, 143, 143, 170, 173, 217, 220, 235, 250, 268, 280, 306, 340, 392, 399, 411, 431, 477, 503, 522, 540, 609, 620], "ζ = 1": [-14, 36, 47, 48, 49, 59, 69, 72, 77, 92, 98, 100, 108, 129, 149, 154, 156, 159, 215, 224, 246, 252, 261, 300, 302, 328, 410, 411, 414, 419, 447, 490, 505, 522, 602, 615]}, "(0, ζ, 0)": {"ζ = 0": [0, 0, 0, 34, 48, 56, 57, 67, 76, 94, 96, 107, 138, 143, 144, 153, 154, 154, 211, 228, 228, 264, 272, 281, 300, 339, 404, 410, 414, 415, 432, 488, 500, 536, 596, 636], "ζ = 1/2*": [6, 25, 31, 49, 53, 57, 63, 65, 74, 91, 95, 99, 132, 133, 146, 155, 156, 156, 213, 226, 236, 261, 262, 289, 301, 337, 407, 413, 414, 415, 439, 488, 502, 530, 598, 627], "ζ = 1": [-14, 36, 47, 48, 49, 59, 69, 72, 77, 92, 98, 100, 108, 129, 149, 154, 156, 159, 215, 224, 246, 252, 261, 300, 302, 328, 410, 411, 414, 419, 447, 490, 505, 522, 602, 615]}, "(0, 0, ζ)": {"ζ = 0": [0, 0, 0, 37, 48, 56, 57, 65, 76, 94, 96, 110, 124, 138, 149, 153, 154, 154, 211, 228, 228, 264, 264, 281, 319, 337, 406, 408, 410, 414, 434, 439, 500, 536, 636, 673], "ζ = 1/4*": [18, 19, 33, 47, 47, 53, 54, 64, 81, 95, 98, 111, 120, 131, 143, 146, 159, 165, 213, 225, 232, 253, 272, 280, 321, 334, 406, 407, 411, 413, 434, 437, 507, 532, 644, 670], "ζ = 1/2": [31, 31, 43, 43, 46, 46, 64, 64, 93, 93, 103, 103, 116, 116, 144, 144, 165, 165, 218, 218, 242, 242, 278, 278, 328, 328, 406, 406, 412, 412, 435, 435, 520, 520, 660, 660]}}, "density_of_states": {"bin_width_cm-1": 40, "percent_of_modes": [6, 17, 13, 11, 3, 8, 7, 5, 3, 3, 8, 4, 4, 4, 0, 5, 1], "percent_imaginary": "<0.1"}, "mean_frequency_cm-1": null, "zero_point_energy_meV_per_atom": null, "vibrational_entropy_J_per_K_mol_atoms": null, "isochoric_heat_capacity_J_per_K_mol_atoms": null}, "ground_state": {"method": "r²SCAN", "program": "our DFT code", "energy_above_hull_meV_per_atom": 83, "magnetic_order": "none"}, "notes_on_the_results": {"notes": ["There are imaginary modes at 1 of the 6 wavevectors that were calculated. The lowest calculated mode is 14i cm⁻¹ at the zone-boundary point q = (1, 0, 0) ≡ (0, 1, 0). It has 38% of its kinetic energy on O, 37% on Ba and 25% on Sn, and moves the atoms mostly along a. O moves furthest. So the crystal would probably distort at 0 K, unless zero-point motion prevents it. Heat can make such a structure stable, which harmonic phonons can't show.", "The sums over the modes don't count as values, since they need every mode to be real. With every imaginary mode taken as a real one of the same size, the sums over the zone give a mean frequency of 240 cm⁻¹, a zero-point energy of 44.7 meV per atom, and at 298 K an entropy of 31.6 and a heat capacity of 21.5 J/(K·mol of atoms). The lowest gap in the spectrum runs from 174 to 211 cm⁻¹."]}, "run_times": {"this_property": ["Our DFT code, r²SCAN single point, 85 runs: from 10 s (12 atoms, 128 k-points) to 43 s (24 atoms, 64 k-points) on 16 vCPUs, summing to 30 min.", "Our DFT code, r²SCAN DFPT permittivity and Born charges with their ground state (12 atoms, 60 k-points, further k-points of its own for the field's response): 27 s on 16 vCPUs (AMD EPYC).", "phonopy, phonon spectrum and thermal properties from given force constants (12 atoms): 5 s on 4 vCPUs (AMD EPYC).", "phonopy, phonon density of states from given force constants (12 atoms): 3 s on 4 vCPUs (AMD EPYC).", "phonopy, phonon dispersion from given force constants (12 atoms): 2 s on 4 vCPUs (AMD EPYC).", "Together these used 8.0 vCPU-hours."]}}